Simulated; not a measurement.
{"formula": "NaAsSe2", "space_group": "Pbca", "property": "relaxed structure and ground state", "method": {"name": "AM05", "program": "VASP 6.6.1", "in_general": "The crystal is relaxed with density functional theory in VASP, a plane-wave PAW code, using AM05, a GGA functional, with spin. DFT starts from a learned potential's guess (PET-MAD or PET-OMat) where that lies near the starting structure, and from the starting structure too where the guess goes far. A few collinear magnetic orders are tried wherever a moment survives, and the relaxation keeps the starting symmetry unless such an order lowers it. All this is at 0 K, for perfectly ordered crystals, without zero-point energy, spin–orbit coupling, a Hubbard U or long-range dispersion forces. VASP gives the energies, forces and stresses, and our own optimiser moves the atoms and the cell, with the stress corrected for the finite cutoff."}, "values": {"volume_Å3_per_atom": 27.22, "density_g_per_cm3": 3.9, "formation_energy_eV_per_atom": -0.524, "band_gap_eV": 1.22, "least_direct_gap_eV": 1.25, "magnetic_order": "none"}, "structure": {"cell": {"a": 5.825, "b": 24.872, "c": 12.025}, "sites": [["Na", "8c", 0.2232, 0.2527, 0.1254], ["Na", "8c", 0.2418, 0.497, 0.626], ["As", "8c", 0.215, 0.6074, 0.8527], ["As", "8c", 0.2493, 0.1433, 0.3528], ["Se", "8c", 0.1705, 0.1271, 0.1543], ["Se", "8c", 0.2239, 0.2361, 0.3737], ["Se", "8c", 0.2065, 0.1232, 0.654], ["Se", "8c", 0.242, 0.5147, 0.8742]], "relaxed_in": "AM05", "starting_structure": "a measured one from the Crystallography Open Database", "before_relaxation": {"space_group": "Pbca", "cell": {"a": 5.83, "b": 24.27, "c": 11.82}, "sites": [["Na", "8c", 0.199, 0.2481, 0.1247], ["Na", "8c", 0.2401, 0.5007, 0.6266], ["As", "8c", 0.2122, 0.6122, 0.8565], ["As", "8c", 0.2252, 0.1385, 0.3559], ["Se", "8c", 0.1426, 0.1219, 0.1553], ["Se", "8c", 0.2031, 0.2331, 0.3734], ["Se", "8c", 0.2068, 0.1284, 0.6553], ["Se", "8c", 0.2405, 0.5182, 0.8761]]}}, "measured": ["Measured at an unlisted temperature: a = 5.830 Å, b = 24.270 Å and c = 11.820 Å (Eisenmann and Schäfer, Zeitschrift für anorganische und allgemeine Chemie 456, 87, 1979; COD 1527333). The relaxed volume is 4.2% larger. In the measured cell, the relaxed fractional coordinates put every atom within 0.21 Å of its measured place."], "notes_on_the_results": {"notes": ["Relaxed NaAsSe₂: space group Pbca, 64 atoms in the primitive cell, 27.22 Å³ per atom, 3.90 g/cm³", "Neighbours: Na1 and Na2 have 6 Se at 2.94 to 3.17 Å [NaSe₆ octahedron, angles 76 to 106°]. As1 and As2 have 3 Se at 2.33 to 2.49 Å [AsSe₃ trigonal pyramid]. Se1 and Se3 have 2 As at 2.46 to 2.49 Å (101° apart) and 2 Na at 3.11 to 3.17 Å. Se2 and Se4 have 1 As at 2.33 Å and 4 Na at 2.94 to 3.04 Å.", "Formation energy: −0.524 eV per atom, from bcc Na (space group Im-3m), grey As (space group R-3m) and trigonal Se (space group P3_121).", "Magnetism: no moments survive from a start with parallel spins.", "Band gap (AM05): 1.22 eV, indirect, from a point near k = (0.33, 0, 0) to Γ. The least direct gap is 1.25 eV, at Γ. Here k is in the reciprocal axes of the conventional cell."]}, "run_times": {"this_calculation": ["The learned potential PET-MAD, first guess at the structure, which DFT may not use (64 atoms): 12 s on 4 vCPUs (Intel Xeon).", "VASP, AM05 single point, 2 runs (64 atoms): 13 min (12 k-points) and 4.0 h (6 k-points, spin-polarised, light settings) on 32 vCPUs (AMD EPYC).", "The learned potential PET-OMat, finite-difference Hessian to precondition DFT's relaxation, 2 runs (64 atoms): 14 to 22 s each on 4 vCPUs (Intel Xeon).", "VASP, AM05 relaxation, 2 runs (64 atoms): 29 min (6 k-points, 5 steps) and 34 min (12 k-points, 4 steps) on 32 vCPUs (AMD EPYC).", "VASP, AM05 single point with band energies (64 atoms, 8 k-points, bands at 116 k-points): 1.8 h on 32 vCPUs (AMD EPYC).", "Together these used 226 vCPU-hours."]}}